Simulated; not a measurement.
{"formula": "C12H30IKN6O6", "space_group": "R-3", "property": "Bader charges", "method": {"name": "r²SCAN+rVV10, with Bader's analysis of the density", "program": "our DFT code", "known_error": "In our tests on over 100 crystals, our DFT code's and VASP's mean charges of an element differed by 0.01 e in the median, and by about 0.3 e at most, in perchlorates, where our DFT code's match a calculation with all the electrons."}, "notes": ["Sites are numbered by element in the order of the structure's list, and are given only where an element's atoms differ by 0.05 e or more.", "A Bader charge is not an oxidation state: in a salt it's usually smaller, and in an alloy it also counts how the atoms share the space.", "Our own script averages the atoms' charges, and gives any maximum of the density on a bond between two like atoms of a non-metal or metalloid to those atoms.", "The values leave out spin–orbit coupling.", "The remaining notes are on the crystal's structure and ground state.", "In a crystal of molecules, the gap in r²SCAN+rVV10 was typically 35 to 45% narrower than by G₀W₀ in our tests.", "With spin–orbit coupling a gap in r²SCAN+rVV10 is usually too narrow, so it needn't be nearer the real one than the gap without."], "structure": {"cell": {"a": 10.794, "c": 15.32}, "sites": [["K", "3a", 0, 0, 0], ["C", "18f", 0.0272, 0.1471, 0.2479], ["C", "18f", 0.0279, 0.1495, 0.7798], ["O", "18f", 0.0331, 0.1761, 0.8706], ["N", "18f", 0.0489, 0.284, 0.2148], ["H", "18f", 0.0352, 0.5665, 0.0906], ["H", "18f", 0.0263, 0.1493, 0.3195], ["H", "18f", 0.0371, 0.2708, 0.8787], ["H", "18f", 0.0464, 0.2465, 0.7448], ["H", "18f", 0.0441, 0.4525, 0.8172], ["I", "3b", 0, 0, 0.5]], "relaxed_in": "r²SCAN+rVV10", "starting_structure": "a measured one from the Crystallography Open Database"}, "values": {"mean_charges_e": {"K": 0.89, "C": 0.45, "O": -1.22, "N": -1.12, "H": 0.28, "I": -0.74}, "charges_of_unlike_sites_e": {"C1": 0.35, "C2": 0.55, "H1": 0.38, "H2": 0.02, "H3": 0.62, "H4": 0.0, "H5": 0.39}, "mean_basin_volumes_Å3": {"K": 19.4, "C": 6.1, "O": 15.2, "N": 14.4, "H": 5.0, "I": 56.3}}, "ground_state": {"method": "r²SCAN+rVV10", "program": "our DFT code", "energy_above_hull_meV_per_atom": 141, "magnetic_order": "none"}, "notes_on_the_results": {"notes": ["The basins leave out 8% of the cell, where the density is under 0.001 electrons per bohr³."]}, "run_times": {"this_property": ["Our DFT code, r²SCAN+rVV10 single point with Bader charges (56 atoms, 100 k-points): 20 s on 16 vCPUs (AMD EPYC)."]}}